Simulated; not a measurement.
{"formula": "Tm", "space_group": "P6_3/mmc", "property": "sound speeds, the Debye temperature, and rough estimates of the thermal conductivity", "method": {"name": "Christoffel's equation for sound, starting from the crystal as relaxed in OFR2", "program": "VASP 6.6.1", "run_in": "OFR2", "by_quantity": ["Debye temperature, longitudinal speed of sound, transverse speed of sound: OFR2, from the elastic constants"], "in_general": "The elastic constants, from strained cells in the ground state's own method, give the speeds and the Debye temperature. Cahill's model gives the conductivity of a glass, and Slack's formula a rough one for the crystal, with no scattering calculated and the anharmonicity guessed from Poisson's ratio. In our test on 51 measured crystals, with r²SCAN's elastic constants, Slack's was typically off by a factor of 2.6, either way. The ground state's own program gives the stresses. Our own scripts fit the elastic constants to them, and apply the published formulas.", "caveats": ["Our PAW files hold the 4f electrons of Tm in the core, as those of a trivalent ion, so its 4f moments and levels are left out unless a method treats that shell by name."]}, "values": {"longitudinal_sound_speed_of_a_polycrystal_in_km/s": 3.1, "shear_sound_speed_of_a_polycrystal_in_km/s": 1.86, "Debye_mean_of_the_sound_speeds_in_km/s": 2.05, "highest_sound_speed_in_any_direction_in_km/s": 3.16, "lowest_sound_speed_in_any_direction_in_km/s": 1.82, "acoustic_impedance_of_a_polycrystal_in_MRayl": 29.6, "Debye_temperature_from_the_elastic_constants_in_K": 198, "least_lattice_thermal_conductivity_at_300_K_by_Cahill's_model_in_W/(m_K)": 0.39, "lattice_thermal_conductivity_at_300_K_by_Slack's_formula_in_W/(m_K)": null}, "structure": {"cell": {"a": 3.525, "c": 5.461}, "sites": [["Tm", "2c", "1/3", "2/3", 0.25]], "relaxed_in": "OFR2", "starting_structure": "a measured one from the Crystallography Open Database"}, "notes_on_the_results": {"notes": ["Sound, from the elastic constants by VASP's OFR2: in a polycrystal 3.10 km/s lengthwise and 1.86 in shear, from a bulk modulus of 48.0 GPa, a shear modulus of 32.9 GPa and a density of 9.55 g/cm³. Its acoustic impedance is 29.6 MRayl.", "The three waves' speeds in km/s are 3.14, 1.84 and 1.82 along a; 3.16, 1.82 and 1.82 along c. Over all directions they range from 1.82 to 3.16.", "Debye temperature: 198 K, from a mean speed of 2.05 km/s, which is over the single crystal's directions and weights the slowest waves most.", "Cahill's model gives 0.39 W/(m K) at 300 K for the conductivity that its lattice would have as a glass, which is roughly the least that it could have.", "In OFR2 it is a metal, whose electrons carry and scatter heat, so Slack's estimate is left out."]}, "run_times": {"this_calculation": ["The learned potential PET-OMat, finite-difference Hessian to precondition DFT's relaxation, 4 runs (2 atoms): 1 to 9 s each on 4 vCPUs (AMD EPYC), summing to 19 s.", "VASP, OFR2 relaxation in a fixed cell for the elastic constants, 2 runs (2 atoms, 7,935 k-points, 1 step): 58 to 61 s each on 16 vCPUs (AMD EPYC).", "VASP, OFR2 relaxation in a fixed cell for the elastic constants, 2 runs (2 atoms, 7,935 k-points, 3 steps): 4.6 to 6.1 min each on 32 vCPUs (Intel Xeon).", "Together these used 6.3 vCPU-hours."]}}